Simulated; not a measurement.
{"formula": "Mg4NiGa", "space_group": "C2/c", "property": "plasma frequency and Fermi velocity", "method": {"name": "r²SCAN", "program": "The DFT code and BoltzTraP2 26.3.1", "known_error": "In our tests on 28 metals, its plasma frequencies missed the measured ones by 13% in the median and were mostly too high, most of all in the magnets Fe and FeSn, at 1.7 and 2.6 times the measured."}, "notes": ["BoltzTraP2 interpolated the bands from 2003 irreducible k-points. The sums over the Fermi surface are at 300 K, without spin–orbit coupling. The plasma frequency is Drude's, unscreened. All electrons are taken to have one mean free path λ, which isn't calculated. Correlations that make electrons heavier are left out."], "structure": {"cell": {"a": 7.858, "b": 12.126, "c": 5.093, "beta": 111.05}, "sites": [["Mg", "8f", 0.1139, 0.1729, 0.0633], ["Mg", "8f", 0.2099, 0.4259, 0.3408], ["Ni", "4e", 0, 0.0029, 0.25], ["Ga", "4e", 0, 0.6302, 0.25]], "relaxed_in": "r²SCAN", "starting_structure": "a calculated one from the Alexandria database"}, "values": {"plasma_frequency_eV": 4.42, "rms_fermi_velocity_1e5_m_per_s": 6.35, "resistivity_times_mean_free_path_1e-16_ohm_m2": 17.4, "lowest_plasma_frequency_eV": 4.0, "highest_plasma_frequency_eV": 4.87, "resistivity_times_mean_free_path_along_best_axis_1e-16_ohm_m2": 15.0, "resistivity_times_mean_free_path_along_worst_axis_1e-16_ohm_m2": 20.7}, "ground_state": {"method": "r²SCAN", "program": "dft", "energy_above_hull_meV_per_atom": 71, "magnetic_order": "none"}, "notes_on_the_results": {"notes": ["The plasma frequency is 4.87 eV along b, 4.35 along a and 4.00 normal to the ab plane, with a root mean square of 4.42. On their own k-mesh, these sums have 0.35 states per eV and atom at the Fermi level.", "The resistivity times λ is 15.0 × 10⁻¹⁶ Ω m² along b, 17.4 at 5° from a and 20.7 at 5° from the normal to the ab plane, with a harmonic mean of 17.4."]}, "run_times": {"this_property": ["r²SCAN single point with band energies, 8 runs (12 atoms, 192 k-points): from 12 s (bands at 103 k-points) to 32 s (bands at 1,001 k-points) on 16 vCPUs (AMD EPYC), summing to 3.0 min.", "BoltzTraP2, band interpolation and Boltzmann transport, 4 runs (12 atoms): from 5 s (5 bands, 103 irreducible k-points) to 21 s (6 bands, 2,003 irreducible k-points) on 4 vCPUs (AMD EPYC), summing to 43 s.", "Together these used 51 vCPU-minutes."]}}